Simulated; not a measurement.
{"formula": "Sc12MgIn3", "space_group": "P4/mmm", "property": "electric field gradients and quadrupole couplings", "method": {"name": "r²SCAN", "program": "dft", "known_error": "In our tests on 74 crystals, none a known magnet or with a U, 83 quadrupole couplings lay typically 10% from the measured ones, but small ones can be far off, and in four salts with nearly degenerate d orbitals Fe's Mössbauer splittings were mostly 1.6 to 3 times too large."}, "notes": ["The gradients are for atoms at rest. Vzz is the tensor's principal value of largest size. A coupling is the size of eQVzz/h, for the isotope's tabulated quadrupole moment Q (Stone, IAEA, INDC(NDS)-0833, 2021). A site's number counts its element's sites in the structure's order.", "Spin–orbit coupling is left out, which can move the gradients at and beside In. In our tests it moved some heavy elements' by next to nothing, and Bi's in Bi₂Se₃ by over half.", "The gradients are those of the magnetic state, whose order, uneven filling of the orbitals or slight distortion can give a site a gradient or an asymmetry that the structure's symmetry forbids. Where it makes a site's atoms differ, the largest is given. An NQR line leaves out the hyperfine field of that order, which would split it.", "The remaining notes are on the crystal's structure and ground state.", "r²SCAN can give a metal moments that are too large, or that the real one lacks, and can choose the wrong order."], "caution": "Some of these results are doubtful; see the notes after them.", "structure": {"cell": {"a": 4.533, "c": 18.274}, "sites": [["Sc", "1a", 0, 0, 0], ["Sc", "1b", 0, 0, 0.5], ["Sc", "2g", 0, 0, 0.2532], ["Sc", "4i", 0, 0.5, 0.1293], ["Sc", "4i", 0, 0.5, 0.3765], ["Mg", "1c", 0.5, 0.5, 0], ["In", "1d", 0.5, 0.5, 0.5], ["In", "2h", 0.5, 0.5, 0.2524]], "relaxed_in": "r²SCAN", "starting_structure": "a calculated one from the Alexandria database"}, "values": {"sites": {"Sc1": {"Vzz_1e21_V_per_m2": -0.87, "asymmetry": 0.0, "isotope": "45Sc", "quadrupole_coupling_size_MHz": 4.6, "highest_NQR_line_MHz": 0.987}, "Sc2": {"Vzz_1e21_V_per_m2": -1.57, "asymmetry": 0.0, "isotope": "45Sc", "quadrupole_coupling_size_MHz": 8.36, "highest_NQR_line_MHz": 1.79}, "Sc3": {"Vzz_1e21_V_per_m2": -1.37, "asymmetry": 0.0, "isotope": "45Sc", "quadrupole_coupling_size_MHz": 7.27, "highest_NQR_line_MHz": 1.56}, "Sc4": {"Vzz_1e21_V_per_m2": -1.08, "asymmetry": 0.35, "isotope": "45Sc", "quadrupole_coupling_size_MHz": 5.75, "highest_NQR_line_MHz": 1.22}, "Sc5": {"Vzz_1e21_V_per_m2": -1.54, "asymmetry": 0.08, "isotope": "45Sc", "quadrupole_coupling_size_MHz": 8.21, "highest_NQR_line_MHz": 1.76}, "Mg": {"Vzz_1e21_V_per_m2": -0.47, "asymmetry": 0.0, "isotope": "25Mg", "quadrupole_coupling_size_MHz": 2.25, "highest_NQR_line_MHz": 0.676}, "In1": {"Vzz_1e21_V_per_m2": 0.19, "asymmetry": 0.0, "Vzz_axis": "along c", "isotope": "115In", "quadrupole_coupling_size_MHz": 3.47, "highest_NQR_line_MHz": 0.578}, "In2": {"Vzz_1e21_V_per_m2": 0.7, "asymmetry": 0.0, "Vzz_axis": "along c", "isotope": "115In", "quadrupole_coupling_size_MHz": 13.1, "highest_NQR_line_MHz": 2.18}}}, "ground_state": {"method": "r²SCAN", "program": "dft", "energy_above_hull_meV_per_atom": 29, "magnetic_order": "ferromagnetic", "kind_of_order_is_decided_in_this_method": false}, "notes_on_the_results": {"notes": ["At In1, a coarser mesh of k-points changes the gradient by 12%.", "By Löwdin's projections, In1's p orbital along the axis of Vzz holds 1.01 electrons, and the two across it 1.02 each on average; In2's p orbital along the axis of Vzz holds 1.03 electrons, and the two across it 1.03 each on average. These counts move charge from anions to cations, so they compare only between sites with like neighbours, and to about 0.03 electron. In our tests an imbalance of under 0.2 electron followed the gradient poorly.", "At Sc1, Sc2, Sc3, Sc4, Sc5 and Mg, a coarser mesh of k-points may change the gradient by up to a quarter, or by 0.04 × 10²¹ V/m² where it is small.", "The remaining notes are on the crystal's structure and ground state.", "The magnetic order is undecided, since the lowest states are too close to rank with confidence."]}, "run_times": {"this_property": ["r²SCAN single point with electric field gradients, 2 runs (16 atoms, spin-polarised): 51 s (256 k-points) and 64 s (512 k-points) on 16 vCPUs (AMD EPYC).", "r²SCAN single point (16 atoms, 576 k-points, spin-polarised): 88 s on 16 vCPUs (AMD EPYC).", "Together these used 54 vCPU-minutes."]}}